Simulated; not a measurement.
{"formula": "Ge2Te2Se", "space_group": "Cmc2_1", "property": "relaxed structure and formation energy", "method": {"name": "r²SCAN+rVV10", "program": "dft", "known_error": "On compounds with a large volume per atom in our tests, it missed measured formation enthalpies by 0.06 eV per atom and volumes by 1.7% on average. Its competing phases and elements may have used any of our builds. Put on one zero, their energies agreed within 0.13 meV per atom in nine of ten, but about one magnetic run in fifty ended in another state."}, "notes": ["A learned potential took the relaxation's first steps, and DFT finished it. No distortion of lower symmetry was looked for, except any that an order of spins or orbitals brings, so the crystal may be unstable against one.", "The values with spin–orbit coupling rest on a further run, with no atom moved. All the others leave it out.", "The hull is built from a list of measured and predicted phases of these elements, in the same method. Most of those were relaxed by a learned potential and then loosely by DFT, which in a few left the potential's cell as it was.", "The states at the Fermi level are averaged over about 0.1 eV.", "A label such as Ge1 counts that element's sites, in the structure's order.", "The formation energy is relative to diamond Ge, trigonal Te and trigonal Se.", "Our list of phases has no other structure of this formula, so none was compared."], "values": {"formation_energy_eV_per_atom": -0.053, "energy_above_hull_meV_per_atom": 79, "cohesive_energy_eV_per_atom": 3.22, "band_gap_eV": 0.0, "states_at_fermi_level_per_eV_per_atom": 0.45, "unenhanced_sommerfeld_coefficient_mJ_per_K2_per_mol_of_atoms": 1.05, "density_g_per_cm3": 6.09, "volume_Å3_per_atom": 26.15, "magnetic_order": "none", "formation_energy_with_spin_orbit_eV_per_atom": -0.053, "band_gap_with_spin_orbit_eV": 0.0, "states_at_fermi_level_with_spin_orbit_per_eV_per_atom": 0.45, "dimensions_of_bonding": 3, "is_polar": true, "nearest_neighbours_Å": {"Ge–Se": 2.51, "Ge–Te": 2.79}, "neighbours": {"Ge1": "2 Se at 2.51 and 3.29 Å and 4 Te (2 at 2.86 and 2 at 2.97 Å)", "Ge2": "2 Se at 2.63 Å and 4 Te (1 at 2.79, 1 at 3.02 and 2 at 3.10 Å) [GeSe₂Te₄ octahedron, uneven bonds, angles 78 to 96°]", "Te1": "6 Ge at 2.79 to 3.10 Å", "Te2": "2 Ge at 2.86 Å and 2 Te at 3.00 Å", "Se": "4 Ge (1 at 2.51, 2 at 2.63 and 1 at 3.29 Å)"}, "shortest_distances_of_other_pairs_Å": {"Ge–Ge": 3.78}, "lowest_mixture_of_other_formulas": [{"formula": "GeTe", "space_group": "R-3m", "share_of_atoms": 0.6, "formation_energy_eV_per_atom": -0.069, "structure_is_from": "Alexandria"}, {"formula": "GeSe2", "space_group": "I-42d", "share_of_atoms": 0.3, "formation_energy_eV_per_atom": -0.301, "structure_is_from": "the Materials Project"}, {"formula": "Te", "share_of_atoms": 0.1}], "energy_above_that_mixture_meV_per_atom": 79}, "structure": {"cell": {"a": 3.92, "b": 23.054, "c": 5.788}, "sites": [["Ge", "4a", 0, 0.1079, 0], ["Ge", "4a", 0, 0.3074, 0.0554], ["Te", "4a", 0, 0.2969, 0.5755], ["Te", "4a", 0, 0.4825, 0.4944], ["Se", "4a", 0, 0.1164, 0.568]], "relaxed_in": "r²SCAN+rVV10", "before_relaxation": {"source": "a calculated one from the Alexandria database", "space_group": "Cmc2_1", "cell": {"a": 3.966, "b": 23.526, "c": 5.793}, "sites": [["Ge", "4a", 0, 0.1092, 0], ["Ge", "4a", 0, 0.3096, 0.0504], ["Te", "4a", 0, 0.2956, 0.561], ["Te", "4a", 0, 0.482, 0.4994], ["Se", "4a", 0, 0.1157, 0.5585]]}}, "notes_on_the_results": {"notes": ["Through its 4 Te and 2 Se, Ge1 shares edges with 7 Ge, and corners with 4 Ge (Ge–Se/Te–Ge 169 to 172°). Through its 4 Te and 2 Se, Ge2 shares edges with 11 Ge, and corners with 4 Ge (Ge–Te–Ge 169 to 170°).", "No lower state came from starting with parallel or opposed spins."]}, "run_times": {"relaxation_and_ground_state": ["The learned potential PET-MAD, first guess at the structure, which DFT may not use (10 atoms): 17 s on 4 vCPUs (AMD EPYC).", "r²SCAN+rVV10 single point, 9 runs: from 16 s (10 atoms, 40 k-points, spin-polarised) to 78 s (20 atoms, 60 k-points, spin-polarised, light settings) on 4 vCPUs, summing to 5.5 min.", "r²SCAN+rVV10 single point (20 atoms, 100 k-points, spin-polarised, light settings): 45 s on 16 vCPUs (AMD EPYC).", "r²SCAN+rVV10 relaxation (10 atoms, 189 k-points, 14 steps): 2.6 min on 4 vCPUs (Intel Xeon Platinum 8375C).", "r²SCAN+rVV10 relaxation (10 atoms, 400 k-points, 8 steps): 6 s on one H100 GPU.", "r²SCAN+rVV10 single point with band energies (10 atoms, 160 k-points, bands at 186 k-points): 15 s on 16 vCPUs (AMD EPYC).", "r²SCAN+rVV10 single point with density of states (10 atoms, 100 k-points, 800-point k-mesh for the density of states): 33 s on 4 vCPUs (AMD EPYC 9R45).", "r²SCAN+rVV10+SOC single point with density of states (10 atoms, 100 k-points, 800-point k-mesh for the density of states): 49 s on 16 vCPUs (AMD EPYC).", "Together these used 65 vCPU-minutes and 6 s of an H100."]}}